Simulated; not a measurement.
{"formula": "Ba3Fe2Ta6O21", "space_group": "C2/c", "property": "effective masses", "method": {"name": "r²SCAN+U without spin–orbit coupling or phonons, as the bare bands' conductivity masses, averaged over each edge's carriers at 300 K", "program": "The DFT code and BoltzTraP2 26.3.1"}, "notes": ["A carrier's mass is the harmonic mean over directions.", "The distance to the next band is the least at one k-point, among the states within 0.1 eV of the edge.", "The moments are held in their order, which a real crystal may have lost at 300 K. Another order, even of nearly the same energy, can halve or double a heavy mass.", "These masses can depend strongly on the U, and with the same U two codes differed by a quarter in one of our tests. Real carriers in such a crystal may hop as small polarons, which are left out.", "Coordinates of k are in the reciprocal axes of the conventional cell.", "The remaining notes are on the crystal's structure and ground state.", "In our tests on oxides, the gap in r²SCAN with a U missed measured ones by 0.5 eV on average, and was about as often too wide as too narrow.", "r²SCAN+U can choose the wrong magnetic order, or give one to a crystal that really has none."], "caution": "Some of these results are doubtful; see the notes after them.", "values": {"electron_mass_mₑ": 3.5, "electron_masses_by_direction_mₑ": {"at 6° from a": 3.0, "along b": 3.6, "at 6° from the normal to the ab plane": 4.2}, "electron_density_of_states_mass_mₑ": 2.5, "effective_density_of_conduction_states_at_300_K_per_cm3": 9.7e+19, "conduction_bottom_at": "Γ", "distance_to_the_next_conduction_band_of_its_spin_eV": 0.13, "hole_mass_mₑ": 4.3, "hole_masses_by_direction_mₑ": {"along b": 2.2, "at 2° from a": 5.0, "at 2° from the normal to the ab plane": 19}, "hole_density_of_states_mass_mₑ": 5.0, "effective_density_of_valence_states_at_300_K_per_cm3": 2.8e+20, "valence_top_at": "zone-boundary point k = (0.5, 0.5, −0.5)", "distance_to_the_next_valence_band_of_its_spin_eV": 0.01}, "structure": {"cell": {"a": 15.875, "b": 9.107, "c": 11.958, "beta": 90.17}, "sites": [["Ba", "4e", 0, 0.1022, 0.25], ["Ba", "8f", 0.2083, 0.3035, 0.7502], ["Fe", "8f", 0.1236, 0.3776, 0.4075], ["Ta", "8f", 0.0019, 0.2549, 0.9072], ["Ta", "8f", 0.1224, 0.3794, 0.0965], ["Ta", "8f", 0.1697, 0.0099, 0.5009], ["O", "4e", 0, 0.701, 0.25], ["O", "8f", 0.0019, 0.2939, 0.0722], ["O", "8f", 0.0833, 0.1016, 0.6003], ["O", "8f", 0.0836, 0.1016, 0.9], ["O", "8f", 0.0991, 0.4005, 0.5766], ["O", "8f", 0.1016, 0.3964, 0.9251], ["O", "8f", 0.1032, 0.3915, 0.2489], ["O", "8f", 0.1575, 0.1754, 0.0955], ["O", "8f", 0.157, 0.1708, 0.3997], ["O", "8f", 0.2414, 0.4288, 0.1012], ["O", "8f", 0.244, 0.4275, 0.3989]], "relaxed_in": "r²SCAN+U (U = 2.5 eV on Fe)", "starting_structure": "a calculated one from the Materials Project"}, "ground_state": {"method": "r²SCAN+U", "program": "dft", "energy_above_hull_meV_per_atom": 17, "magnetic_order": "antiferromagnetic"}, "notes_on_the_results": {"on_the_method": {"known_error": "We have no test on magnets or on bands as narrow as its electrons' and holes', whose masses depend strongly on the functional and the U, and whose real carriers often hop as small polarons."}}, "run_times": {"this_property": ["r²SCAN+U single point with band energies, 7 runs (64 atoms, 48 k-points, spin-polarised): from 2.9 min (bands at 21 k-points) to 19 min (bands at 160 k-points) on 16 vCPUs (Intel Xeon), summing to 90 min.", "BoltzTraP2, band interpolation and Boltzmann transport (64 atoms, 26 bands, 289 irreducible k-points): 5 s on 4 vCPUs (AMD EPYC).", "Together these used 24 vCPU-hours."]}}